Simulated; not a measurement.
{"formula": "RbMg4Mn6O15", "space_group": "Im-3m", "property": "magnetocrystalline anisotropy and orbital moments", "method": {"name": "r²SCAN with spin–orbit coupling, by second variation with a local stand-in for r²SCAN's exchange–correlation kernel in the spins' response", "program": "dft", "known_error": "We haven't tested its orbital moments against measurements."}, "notes": ["The crystal and its order are cubic, so to second order in the coupling no direction is favoured. The fourth-order constant that is left isn't calculated.", "Orbital moments are means over a site's atoms, within atomic spheres, in second variation, and positive where parallel to the atom's spin.", "The finest k-mesh has 64 points, with 158 empty bands and a smearing of 0.05 eV.", "An element's sites are numbered as they come in the structure.", "The remaining notes are on the crystal's structure and ground state.", "r²SCAN+U can choose the wrong magnetic order, or give one to a crystal that really has none."], "caution": "The crystal's structure or ground state is in some doubt; see the notes after the results.", "values": {"anisotropy_constant_MJ_per_m3": null, "spin_magnetisation_T": 0.86, "orbital_moments_μB": {"spins along a": {"Mn": -0.013}}}, "structure": {"cell": {"a": 8.29}, "sites": [["Rb", "2a", 0, 0, 0], ["Mg", "8c", 0.25, 0.25, 0.25], ["Mn", "12d", 0.25, 0, 0.5], ["O", "6b", 0, 0.5, 0.5], ["O", "24h", 0, 0.2697, 0.2697]], "relaxed_in": "r²SCAN+U (U = 1.7 eV on Mn)", "starting_structure": "a calculated one from the Materials Cloud three-dimensional crystals database, as copied in the data set Massive Atomic Diversity"}, "ground_state": {"method": "r²SCAN+U", "program": "dft", "energy_above_hull_meV_per_atom": 0, "magnetic_order": "ferromagnetic"}, "notes_on_the_results": {"notes": ["Spin–orbit coupling is added to the collinear state by second variation. In r²SCAN the spin moments within atomic spheres are Mn 2.98, O1 0.05 μB. This calculation leaves out the U, so its moments and gap differ from the ground state's. Without spin–orbit coupling, and on a rough k-mesh, the gap is about 0.2 eV, though the ground state's bands touch or overlap between its points.", "The remaining notes are on the crystal's structure and ground state.", "The crystal comes out as a metal with its U, which suits insulators: a U favours moments, and an order of charges or orbitals that would open a gap can be missed."]}, "run_times": {"this_property": ["r²SCAN single point with force-theorem magnetic anisotropy (26 atoms, 4×4×4 k-mesh, spin-polarised): 68 s on 4 vCPUs (AMD EPYC)."]}}